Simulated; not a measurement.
{"formula": "La2MgTiO6", "space_group": "P2_1/c", "property": "relaxed structure and ground state", "method": {"name": "BEEF-vdW", "program": "VASP 6.6.1", "in_general": "The crystal is relaxed with density functional theory in VASP, a plane-wave PAW code, using BEEF-vdW, a nonlocal van der Waals functional that was trained on molecules, solids and surfaces, with spin. DFT starts from a learned potential's guess (PET-MAD or PET-OMat) where that lies near the starting structure, and from the starting structure too where the guess goes far. A few collinear magnetic orders are tried wherever a moment survives, and the relaxation keeps the starting symmetry unless such an order lowers it. All this is at 0 K, for perfectly ordered crystals, without zero-point energy, spin–orbit coupling or a Hubbard U. VASP gives the energies, forces and stresses, and our own optimiser moves the atoms and the cell, with the stress corrected for the finite cutoff."}, "values": {"volume_Å3_per_atom": 12.63, "density_g_per_cm3": 5.87, "formation_energy_eV_per_atom": -3.304, "band_gap_eV": 3.18, "least_direct_gap_eV": 3.18, "magnetic_order": "none"}, "structure": {"cell": {"a": 5.603, "b": 5.668, "c": 9.719, "beta": 125.11}, "sites": [["La", "4e", 0.2569, 0.037, 0.7495], ["Mg", "2a", 0, 0, 0], ["Ti", "2d", 0.5, 0, 0.5], ["O", "4e", 0.1762, 0.021, 0.2577], ["O", "4e", 0.2609, 0.7028, 0.042], ["O", "4e", 0.3421, 0.2175, 0.0443]], "relaxed_in": "BEEF-vdW", "starting_structure": "a measured one from the Crystallography Open Database", "before_relaxation": {"space_group": "P2_1/c", "cell": {"a": 5.547, "b": 5.562, "c": 9.603, "beta": 125.24}, "sites": [["La", "4e", 0.2562, 0.0296, 0.7504], ["Mg", "2a", 0, 0, 0], ["Ti", "2d", 0.5, 0, 0.5], ["O", "4e", 0.1819, 0.0136, 0.2556], ["O", "4e", 0.2623, 0.7013, 0.0328], ["O", "4e", 0.3345, 0.2379, 0.0552]]}}, "measured": ["Measured at an unlisted temperature: a = 5.547 Å, b = 5.562 Å, c = 9.603 Å and β = 125.24° (Lee et al., Journal of Materials Science. Letters 19, 131, 2000; COD 1521493). The relaxed volume is 4.3% larger. In the measured cell, the relaxed fractional coordinates put every atom within 0.18 Å of its measured place."], "notes_on_the_results": {"notes": ["Relaxed La₂MgTiO₆: space group P2_1/c, 20 atoms in the primitive cell, 12.63 Å³ per atom, 5.87 g/cm³", "Neighbours: La has 8 O at 2.41 to 2.81 Å [2 more O at 3.20 to 3.23 Å]. Mg has 6 O (4 at 2.10 and 2 at 2.11 Å) [MgO₆ octahedron]. Ti has 6 O (4 at 1.98 and 2 at 1.99 Å) [TiO₆ octahedron]. O1 has 1 Ti at 1.98 Å, 1 Mg at 2.10 Å and 2 La at 2.41 and 2.55 Å. O2 has 1 Ti at 1.98 Å, 1 Mg at 2.11 Å and 3 La (1 at 2.44, 1 at 2.70 and 1 at 2.81 Å). O3 has 1 Ti at 1.99 Å, 1 Mg at 2.10 Å and 3 La (1 at 2.44, 1 at 2.69 and 1 at 2.81 Å). The shortest La–Mg distance is 3.29 Å, La–Ti 3.29 Å, La–La 3.93 Å and Mg–Ti 3.98 Å.", "Formation energy: −3.304 eV per atom, from double hcp La (space group P6_3/mmc), hcp Mg (space group P6_3/mmc), hcp Ti (space group P6_3/mmc) and O₂ molecules.", "Magnetism: no moments survive from a start with parallel spins.", "Band gap (BEEF-vdW): 3.18 eV, direct, at Γ."]}, "run_times": {"this_calculation": ["VASP, BEEF-vdW single point, 2 runs (20 atoms): 1.8 min (24 k-points, spin-polarised, light settings) and 6.0 min (90 k-points) on 32 vCPUs.", "The learned potential PET-OMat, finite-difference Hessian to precondition DFT's relaxation (20 atoms): 12 s on 4 vCPUs (AMD EPYC).", "VASP, BEEF-vdW relaxation (20 atoms, 24 k-points, 6 steps): 8.4 min on 32 vCPUs (Intel Xeon).", "VASP, BEEF-vdW single point with band energies (20 atoms, 36 k-points, bands at 106 k-points): 8.4 min on 32 vCPUs (Intel Xeon).", "Together these used 13 vCPU-hours."]}}